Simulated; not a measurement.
{"formula": "VPd9Cu2", "space_group": "P4/mmm", "property": "orbital make-up of the electronic states", "method": {"name": "r²SCAN, with Löwdin's projections of the states", "program": "our DFT code", "known_error": "In our tests on 61 crystals, our DFT code and VASP agreed within 0.05 eV on a centre and 1 point on a share nine times in ten, but another choice of orbitals often changes a share by 10 to 60% of itself, and typically moves a centre by 0.1 eV, or by 0.3 for an early metal's d and 0.7 for a metal's p."}, "notes": ["Our DFT code projects the states on free atoms' orbitals, made orthogonal by Löwdin's method, and our own script averages over energy, so counts and shares are approximate.", "A shell's centre is the mean energy of the middle 80% of its filled states, over all its element's atoms, and its marks are the means around their 10% and 90% points. Its count includes its share of the bonds, so a formally empty shell has one too.", "Energies are from the Fermi level, and states are counted down to −12 eV, or −17 for V 3d. A shell may have gaps between its marks, so its centre is a mean and needn't be a level. Weight in a distant band can pull a mark far out, and the centre too.", "Densities of states are of both spins, and are converged to about 5%, except beside narrow peaks and in dips. Those at the Fermi level are averaged over about 0.1 eV, so beside a steep edge they take in its tail.", "The rest of the states lies in shells that aren't named, such as most elements' outer s, or in no orbital, as between the atoms. Most metals' empty p shells aren't projected on, so their neighbours' counts and shares take in part of that weight.", "The remaining notes are on the crystal's structure and ground state.", "r²SCAN can give a metal moments that are too large, or that the real one lacks, and can choose the wrong order."], "structure": {"cell": {"a": 3.85, "c": 11.563}, "sites": [["V", "1a", 0, 0, 0], ["Pd", "1c", 0.5, 0.5, 0], ["Pd", "2e", 0, 0.5, 0.5], ["Pd", "2h", 0.5, 0.5, 0.3327], ["Pd", "4i", 0, 0.5, 0.166], ["Cu", "2g", 0, 0, 0.3362]], "relaxed_in": "r²SCAN", "starting_structure": "a calculated one from the Alexandria database"}, "values": {"filled_shells": {"V 3d": {"electrons_per_atom": 3.7, "centre_eV": -2.07, "lower_mark_eV": -4.8, "upper_mark_eV": -0.2}, "Pd 4d": {"electrons_per_atom": 9.3, "centre_eV": -2.82, "lower_mark_eV": -4.8, "upper_mark_eV": -0.7}, "Cu 3d": {"electrons_per_atom": 9.8, "centre_eV": -2.08, "lower_mark_eV": -3.7, "upper_mark_eV": -0.9}}, "states_at_the_fermi_level_per_eV_per_atom": 1.05, "mean_states_per_eV_per_atom_in_ranges_from_the_fermi_level": {"−1.5 to 0 eV": 1.57, "−0.3 to 0 eV": 1.23, "0 to 0.3 eV": 0.88, "0 to 1.5 eV": 0.52}, "shares_at_the_fermi_level_percent": {"Pd 4d": 73, "V 3d": 15, "Cu 3d": 4, "the rest": 9}, "states_at_the_fermi_level_per_eV_per_atom_of_its_element": {"V 3d": 1.84, "Pd 4d": 1.02, "Cu 3d": 0.22}}, "ground_state": {"method": "r²SCAN", "program": "our DFT code", "energy_above_hull_meV_per_atom": 25, "magnetic_order": "antiferromagnetic"}, "notes_on_the_results": {"notes": ["Within 1.5 eV of the Fermi level the density of states, per eV and atom and averaged over about 0.1 eV, is highest (2.08) at −0.70 eV. Within 1.5 eV of the Fermi level it is lowest (0.30) at +0.85 eV."]}, "run_times": {"this_property": ["Our DFT code, r²SCAN single point with density of states (24 atoms, 147 k-points, 864-point k-mesh for the density of states, spin-polarised): 79 s on 16 vCPUs (AMD EPYC)."]}}